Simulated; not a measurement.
{"formula": "MgGa2O4", "space_group": "R3m", "property": "Bader charges", "method": {"name": "r²SCAN, with Bader's analysis of the density", "program": "our DFT code", "known_error": "In our tests on over 100 crystals, our DFT code's and VASP's mean charges of an element differed by 0.01 e in the median, and by about 0.3 e at most, in perchlorates, where our DFT code's match a calculation with all the electrons."}, "notes": ["Sites are numbered by element in the order of the structure's list, and are given only where an element's atoms differ by 0.05 e or more.", "A Bader charge is not an oxidation state: in a salt it's usually smaller, and in an alloy it also counts how the atoms share the space.", "Our own script averages the atoms' charges, and gives any maximum of the density on a bond between two like atoms of a non-metal or metalloid to those atoms.", "The remaining notes are on the crystal's structure and ground state.", "The gap in r²SCAN is typically 20 to 30% too narrow, by our tests."], "caution": "The crystal's structure or ground state is in some doubt; see the notes after the results.", "values": {"mean_charges_e": {"Mg": 1.75, "Ga": 1.97, "O": -1.42}, "charges_of_unlike_sites_e": {"Ga1": 1.93, "Ga2": 1.99, "O1": -1.43, "O2": -1.34, "O3": -1.49, "O4": -1.38}, "mean_basin_volumes_Å3": {"Mg": 4.7, "Ga": 7.5, "O": 13.0}}, "structure": {"cell": {"a": 5.879, "c": 14.365}, "sites": [["Mg", "3a", 0, 0, 0], ["Mg", "3a", 0, 0, 0.377], ["Ga", "3a", 0, 0, 0.6184], ["Ga", "9b", 0.1707, 0.8293, 0.8304], ["O", "3a", 0, 0, 0.2402], ["O", "3a", 0, 0, 0.7531], ["O", "9b", 0.1544, 0.8456, 0.0893], ["O", "9b", 0.1753, 0.8247, 0.5762]], "relaxed_in": "r²SCAN", "starting_structure": "a calculated one from the Materials Project"}, "ground_state": {"method": "r²SCAN", "program": "our DFT code", "energy_above_hull_meV_per_atom": 33, "magnetic_order": "none"}, "notes_on_the_results": {"notes": ["The remaining notes are on the crystal's structure and ground state.", "The crystal lies 33 meV per atom above another structure of this formula, one from OQMD in space group P4_122."]}, "run_times": {"this_property": ["Our DFT code, r²SCAN single point with Bader charges (14 atoms, 7×7×7 k-mesh): 22 s on 4 vCPUs (AMD EPYC)."]}}